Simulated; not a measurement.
{"compound": "B3N9Cl6", "formula": "B3Cl6N9", "g_per_mol": 371.2, "smiles": "N#[N+]N1[B-](Cl)(Cl)N([N+]#N)[B-](Cl)(Cl)N([N+]#N)[B-]1(Cl)Cl", "crystal": "The start is a measured structure (Mueller, 1971, doi:10.1002/zaac.19713820203; COD 1510895). As it's used here, it's in P2_1/c and is made of molecules, with 4 B3Cl6N9 in a primitive cell.", "method": "Plane-wave PAW DFT in VASP 6.6.1, at 520 eV, without spin–orbit coupling. rev-vdW-DF2 relaxed the crystal, with its cell and in its starting symmetry unless a mode at Γ proved clearly unstable, and the free molecule. r²SCAN-D4, r²SCAN+rVV10 and, in all but the dearest crystals, PBE0-D4 are single points on those structures. The compound is taken to stay this crystal and to evaporate whole: melting, other crystal forms, the loss of a ligand and decomposition weren't calculated, so a value doesn't show that it can be sublimed. Each molecule is in a cube that keeps it over 9 Å from its images, with a dipole correction. The crystal's k-mesh is 2×2×1 for its energies, in a primitive cell of 8.8×10.4×14.4 Å. PBE0's exact exchange is cut off at 7 Å in both phases. No larger or smaller molecule was tried in the vapour. Every method shares rev-vdW-DF2's harmonic vibrations. The crystal has no thermal expansion or disorder, which overstates the entropy of sublimation and the pressure. The gas is ideal, with one conformer and any mirror image. Above its melting point the real pressure is the liquid's, which is lower. The vibrations come from finite differences, of 0.007 Å in the gas and 0.007 Å in the crystal, in a cell of 144 atoms at one k-point, with Phonopy and no dipole–dipole correction. Imaginary modes count as real, and none as under 8 cm⁻¹.", "known_errors": ["In a check against measurements, rev-vdW-DF2 met our marks for enthalpies and temperatures, but missed our mark for changes between like compounds. They're mostly halides, carbonyls, cyclopentadienyls and β-diketonates, with no amide or alkoxide. Some vibrations, single points and gases' shapes were redone after its first scores.", "On 69 measured crystals the enthalpy's mean error was 13% in rev-vdW-DF2, 13% in r²SCAN-D4, 19% in r²SCAN+rVV10 and 11% in PBE0-D4, with biases of +8%, +3%, +17% and +3%. Part of that is the measurements', as two of one compound differ by 13% on average, in the 39 that have several. In rev-vdW-DF2 the change between 92 like pairs was off by 14 kJ/mol (81% of its mean size), with the right sign in 40 of the 53 changes of 10 kJ/mol or more.", "On 29, the kelvins at which a measured pressure is reached were off by 8%, 12%, 8% and 12%, in that order of methods, and the pressures by a mean 1.0, 1.6, 1.0 and 1.7 powers of ten. For the 16 metal-organics, hypothetical packings included, log10 of the calculated pressure over the measured one averaged +1.2, +1.9, +0.1 and +2.4, and 9 M(acac)3's entropies of sublimation were 12 to 20% too high, which r²SCAN+rVV10's high enthalpies offset.", "Hypothetical packings were off by 24% in 25 enthalpies and 15% in 6 temperatures, in rev-vdW-DF2. The worst temperature, ZrBr4's, was off by -44%.", "A second DFT program, our DFT code, repeated 44 early crystals' static energies on the same structures. It differed by a mean 1.5% in r²SCAN+rVV10, but was always lower in rev-vdW-DF2: by 4 to 7% for compounds with carbon, and by up to 18% for halides.", "In small crystals, 680 eV (six tested) or finer grids (five) moved the static energies by 0.6% at most. Another 3 Å on the least vacuum and the mesh's least repeat (eleven) moved them by up to 0.3%, or 2% in SbI3. A larger cell for the vibrations moved six crystals' entropies by up to 1.6%, and their lowest optical modes by up to 7%, but in 39 whose first cell had forces of over 0.04 eV/Å it moved the entropy by up to 6%, and in 17 of those a low mode by 10 to 58%. ", "For a random 30 early molecules of over 35 atoms, a longer search of the gas's shapes, from another seed, gained at most 0.6 kJ/mol (0.3% of the static energy). "], "spin": {"net_unpaired_electrons": "0", "about": "No other spin of the crystal's own molecule was calculated."}, "sublimation": [{"change": "B3N9Cl6, crystal → B3N9Cl6, gas", "static_energy_kJ_per_mol": {"rev-vdW-DF2": 102.7, "r²SCAN-D4": 90.4, "r²SCAN+rVV10": 107.0, "PBE0-D4": 95.2, "range": "16.6 kJ/mol, 17% of their mean size"}, "enthalpy_at_298_K_kJ_per_mol": {"rev-vdW-DF2": 97.8, "r²SCAN-D4": 85.5, "r²SCAN+rVV10": 102.1, "PBE0-D4": 90.3, "range": "16.6 kJ/mol, 18% of their mean size"}, "entropy_at_298_K_and_1_bar_J_per_mol_K": 240, "zero_point_change_kJ_per_mol": -3.1}], "vapour_pressure_over_the_crystal": {"°C": [0, 25, 50, 100], "log10_Pa": {"rev-vdW-DF2": [-1.1, 0.4, 1.7, 3.8], "r²SCAN-D4": [1.2, 2.6, 3.7, 5.6], "r²SCAN+rVV10": [-2.0, -0.3, 1.1, 3.3], "PBE0-D4": [0.3, 1.7, 3.0, 4.9], "range": [3.2, 2.9, 2.6, 2.3]}, "K_at_which_it_is_133_Pa_(1_Torr)": {"rev-vdW-DF2": 331, "r²SCAN-D4": 289, "r²SCAN+rVV10": 346, "PBE0-D4": 306, "range": "57 K, 18% of their mean size"}}, "parts_of_the_first_static_energy_kJ_per_mol": {"parting_the_rigid_molecules_in_rev-vdW-DF2": 104.5, "their_relaxing_in_the_gas_in_rev-vdW-DF2": -1.8, "the_D4_term_of_r²SCAN-D4": 58.7, "the_D4_term_of_PBE0-D4": 104.4}, "in_rev-vdW-DF2": {"mean_bonds_Å": {"measured": {"B–Cl": 1.809, "B–N": 1.577}, "relaxed_crystal": {"B–Cl": 1.823, "B–N": 1.593}, "gas": {"B–Cl": 1.817, "B–N": 1.599}}, "crystal": {"density_g_per_cm3": 1.921, "short_contacts_between_molecules_Å": {"Cl···N": 3.3, "N···N": 3.17, "Cl···Cl": 3.51}, "lowest_optical_modes_at_Γ_cm-1": "22 27 32 35 40 41 42 42 43 44 46 49", "space_group": "P2_1/c", "hall_symbol": "-P 2ybc", "cell_Å_and_degrees": [8.758, 14.372, 10.359, 90.0, 100.112, 90.0], "fractional_sites": "Cl 0.2332 0.7284 0.3960; Cl 0.9268 0.6242 0.3451; Cl 0.3616 0.3599 0.4544; Cl 0.0397 0.3854 0.2896; Cl 0.4713 0.6232 0.1935; Cl 0.2572 0.5321 0.9643; N 0.3170 0.5559 0.6347; N 0.9482 0.6645 0.0230; N 0.4340 0.3332 0.1274; N 0.2711 0.5450 0.5266; N 0.0449 0.6348 0.0987; N 0.3740 0.3926 0.1704; N 0.2185 0.5347 0.4068; N 0.1508 0.6032 0.1854; N 0.3079 0.4584 0.2179; B 0.1322 0.6225 0.3332; B 0.2325 0.4349 0.3435; B 0.2960 0.5548 0.1402"}, "gas": {"B3N9Cl6": {"search": "The learned potential OrbMol-v2 relaxed 24 shaken starts, with any groups turned, and no other isomer tried. DFT relaxed the shape that it has in the crystal's start, and the potential's lowest. They ended within 0.3 kJ/mol.", "dipole_D": 0.74, "symmetry_within_0.3_Å": {"symmetry_number": 2, "is_chiral": true}, "lowest_modes_cm-1": "5 24 29 62 93 99 119 127 146 149 152 162", "structure_Å": "Cl -1.141 -0.662 2.770; Cl -2.362 1.605 1.176; Cl -0.874 -1.769 -2.600; Cl -1.078 1.236 -2.085; Cl 1.951 -1.375 1.284; Cl 3.006 1.229 0.088; N -2.517 -2.653 0.257; N 0.680 3.185 1.612; N 2.572 -0.909 -2.790; N -1.895 -1.717 0.111; N 0.532 2.108 1.295; N 1.820 -0.630 -1.987; N -1.225 -0.670 -0.038; N 0.356 0.911 0.967; N 0.998 -0.321 -1.101; B -1.101 0.299 1.230; B -0.559 -0.388 -1.462; B 1.583 0.121 0.323"}}}, "doubts": ["Some of these results are doubtful; see the notes after them."], "notes_on_the_results": {"doubts": ["Free B3N9Cl6 has 1 mode under 15 cm⁻¹ in size. Unless it's only a group's turning, such a mode swings too far in the harmonic model, and each may overstate the pressure two to four times."]}, "run_times": ["r²SCAN single point on a molecule, to choose its spin, in VASP (18 atoms): 72 s on 16 vCPUs (AMD EPYC).", "rev-vdW-DF2 relaxation of a crystal and its cell in VASP (72 atoms): 789 s on 16 vCPUs (AMD EPYC).", "rev-vdW-DF2 force constants of a crystal by finite differences in VASP, 3 runs (144 atoms): 7,710 to 8,922 s each on 16 vCPUs (AMD EPYC).", "phonons and free energies from the force constants, in Phonopy (72 atoms): 3 s on 4 vCPUs (AMD EPYC).", "single points on a crystal, up to r²SCAN+rVV10, in VASP (72 atoms): 428 s on 16 vCPUs (AMD EPYC).", "single points on a crystal, up to PBE0, in VASP (72 atoms): 3,903 s on 16 vCPUs (Intel Xeon).", "rev-vdW-DF2 single point on a molecule in its crystal's shape, in VASP (18 atoms): 56 s on 16 vCPUs (Intel Xeon).", "a search of a molecule's shapes, with the learned potential OrbMol-v2 (18 atoms): 17 s on 8 vCPUs (Intel Xeon).", "rev-vdW-DF2 relaxation of a molecule in VASP, 2 runs (18 atoms): 332 to 372 s each on 16 vCPUs (AMD EPYC, Intel Xeon).", "rev-vdW-DF2 force constants of a molecule by finite differences in VASP, 2 runs (18 atoms): 1,708 to 1,789 s each on 16 vCPUs (AMD EPYC).", "single points on a molecule, up to r²SCAN+rVV10, in VASP (18 atoms): 194 s on 16 vCPUs (Intel Xeon).", "single points on a molecule, up to PBE0, in VASP (18 atoms): 266 s on 16 vCPUs (AMD EPYC)."]}